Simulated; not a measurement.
{"formula": "RbYS2", "space_group": "R-3m", "property": "point defect", "of": {"defect": "Gd on Y's site"}, "method": {"name": "HSE06 supercell at one k-point, with the atoms held where r²SCAN+rVV10 left them after a search in PBEsol, and corrected for its size, with the 4f electrons of Gd held in the core, as many as Gd³⁺ has", "program": "VASP 6.6.1, with our DFT code for the band gap and the permittivities, and pydefect 0.10.1 for the correction", "known_error": "This sort of defect wasn't checked systematically, but donors' levels deeper than 0.1 eV were 0.3 eV from measured ones on average, and anion vacancies' 0.5 eV; any level at which the 4f shell of Gd gains or loses an electron is missing, and so is any charge that needs one."}, "notes": ["Charges from +2 to −2 were calculated, in a supercell of 48 atoms whose images lie 11.4 Å apart. There, at one mean-value k-point, away from Γ, VASP relaxed 15 defect structures with PBEsol, and then, with r²SCAN+rVV10, the best at each charge that the defect held. A relaxation stops, often at its first step in the second functional, once it is predicted to gain under 4 meV more in the first or 8 meV in the second, and that gain is counted. One that runs out of steps may have up to 50 meV left. The size correction (after Kumagai and Oba) uses a static permittivity of 7.2 to 12.4 by axis.", "VASP then ran HSE06 on one of the defect's structures and on the perfect cell, with the atoms held. Those are the states that were stable in r²SCAN or might become so, and the hybrid hasn't tested any other charge. The valence-band top is the perfect cell's highest level, moved by r²SCAN's step from its k-point to the true top, and the gap of 3.3 eV is HSE06's by our DFT code.", "The 4f electrons of Gd are held in the core, so any band edge, level or trapping that they would bring is left out.", "An electron that might trap itself beside it wasn't sought. Only the nearest neighbours are listed, so longer bonds may be left out.", "The remaining notes are on the crystal's structure and ground state.", "The gap in r²SCAN+rVV10 is typically 20 to 30% too narrow, by our tests."], "caution": "Some of these results are doubtful; see the notes after them.", "structure": {"cell": {"a": 4.046, "c": 22.828}, "sites": [["Rb", "3a", 0, 0, 0], ["Y", "3b", 0, 0, 0.5], ["S", "6c", 0, 0, 0.2313]], "relaxed_in": "r²SCAN+rVV10", "starting_structure": "a measured one from the Crystallography Open Database"}, "values": {"host_band_gap_eV": 3.27, "stable_charges": [0], "transition_levels": []}, "ground_state": {"method": "r²SCAN+rVV10", "program": "our DFT code", "energy_above_hull_meV_per_atom": 0, "magnetic_order": "none"}, "notes_on_the_results": {"notes": ["The defect is neutral at every Fermi level, with no level found in the gap. No positive state was found to be stable in the gap. No negative state was found to be stable in the gap.", "Counting from the valence-band top, the study from r²SCAN+rVV10's energies, in the same gap, has no level in the gap.", "At a charge of 0, it has 6 S at 2.78 Å, where Y had 6 S at 2.76 Å.", "HSE06 often makes so wide a gap too narrow, by a few tenths of an eV or, in the widest, by over 2 eV, so levels may lie further from one edge or both than is given, and one just inside the true gap may be missed."]}, "run_times": {"this_property": ["Our DFT code, r²SCAN single point, 2 runs (4 atoms): 4 s (100 k-points) and 6 s (392 k-points) on 4 vCPUs (AMD EPYC).", "Our DFT code, r²SCAN single point with band energies, 2 runs (4 atoms, 100 k-points): 4 s (bands at 8 k-points) and 6 s (bands at 68 k-points) on 4 vCPUs (AMD EPYC).", "Our DFT code, HSE06 single point (4 atoms, 100 k-points): 10 s on 16 vCPUs (AMD EPYC).", "Our DFT code, r²SCAN single point with band energies (4 atoms, 196 k-points, bands at 4 k-points): 5 s on 4 vCPUs (AMD EPYC).", "Our DFT code, r²SCAN DFPT Γ-point phonons, permittivity and Born charges with their ground state (4 atoms, 100 k-points, further k-points of its own for the field's response): 23 s on 4 vCPUs (AMD EPYC).", "pydefect, finite-size charge corrections, 16 runs: 2 to 4 s each on 4 vCPUs (AMD EPYC), summing to 35 s.", "Its runs, timed or not, include those on the perfect crystal, and the semilocal search for the defect's structures."]}}